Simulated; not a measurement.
{"formula": "U2TiS5", "space_group": "Pnma", "property": "orbital make-up of the electronic states", "method": {"name": "r²SCAN, with Löwdin's projections of the states", "program": "our DFT code", "known_error": "In our tests on 61 crystals, our DFT code and VASP agreed within 0.05 eV on a centre and 1 point on a share nine times in ten, but another choice of orbitals often changes a share by 10 to 60% of itself, and typically moves a centre by 0.1 eV, or by 0.3 for an early metal's d and 0.7 for a metal's p."}, "notes": ["Our DFT code projects the states on free atoms' orbitals, made orthogonal by Löwdin's method, and our own script averages over energy, so counts and shares are approximate.", "A shell's centre is the mean energy of the middle 80% of its filled states, over all its element's atoms, and its marks are the means around their 10% and 90% points. Its count includes its share of the bonds, so a formally empty shell has one too.", "Energies are from the Fermi level, and states are counted down to −12 eV, or −17 for U 6d, Ti 3d and S 3p. A shell may have gaps between its marks, so its centre is a mean and needn't be a level. Weight in a distant band can pull a mark far out, and the centre too.", "In reality the 5f states of U are much changed by spin–orbit coupling and by correlation, which are left out, so their figures are only a rough guide.", "Densities of states are of both spins, and are converged to about 5%, except beside narrow peaks and in dips. Those at the Fermi level are averaged over about 0.1 eV, so beside a steep edge they take in its tail.", "The rest of the states lies in shells that aren't named, such as most elements' outer s, or in no orbital, as between the atoms. Most metals' empty p shells aren't projected on, so their neighbours' counts and shares take in part of that weight.", "The d shell of U is wide enough to take in part of the neighbours' states, so its weight in the filled states and at the Fermi level can be too high.", "The remaining notes are on the crystal's structure and ground state.", "A partly filled 5f shell has several states in r²SCAN, and a calculation can end in one that is up to 0.1 eV per atom above the lowest, with another gap and another ranking of the magnetic orders.", "The ground state's moments on uranium are the spins alone, without the orbital moments that spin–orbit coupling brings. The real moments on uranium, and their order, may be quite different, or they may vanish.", "r²SCAN puts the filled 5f levels of uranium too high and the empty ones too low, which can close a gap, and then makes its magnetic order unreliable.", "Without a U, r²SCAN can turn an insulating sulfide or selenide with moments into a metal, as r²SCAN did GaV₄S₈ in our tests, though most such metals had no gap in HSE06 either.", "r²SCAN can give a metal moments that are too large, or that the real one lacks, and can choose the wrong order."], "structure": {"cell": {"a": 11.1, "b": 7.967, "c": 7.162}, "sites": [["U", "8d", 0.1713, 0.0003, 0.0625], ["Ti", "4c", 0.4947, 0.25, 0.0783], ["S", "4c", 0.2074, 0.25, 0.3481], ["S", "4c", 0.3114, 0.25, 0.8641], ["S", "4c", 0.4951, 0.25, 0.4405], ["S", "8d", 0.0721, 0.0319, 0.679]], "relaxed_in": "r²SCAN", "starting_structure": "a calculated one from the Materials Project"}, "values": {"filled_shells": {"U 6d": {"electrons_per_atom": 2.1, "centre_eV": null, "lower_mark_eV": null, "upper_mark_eV": -2.2}, "U 5f": {"electrons_per_atom": 3.1, "centre_eV": -0.67, "lower_mark_eV": -3.1, "upper_mark_eV": -0.2}, "Ti 3d": {"electrons_per_atom": 2.6, "centre_eV": -3.33, "lower_mark_eV": null, "upper_mark_eV": -0.6}, "S 3p": {"electrons_per_atom": 4.5, "centre_eV": -3.99, "lower_mark_eV": -5.9, "upper_mark_eV": -2.2}}, "states_at_the_fermi_level_per_eV_per_atom": 0.23, "mean_states_per_eV_per_atom_in_ranges_from_the_fermi_level": {"−1.5 to 0 eV": 0.51, "−0.3 to 0 eV": 0.67, "0 to 0.3 eV": 0.47, "0 to 1.5 eV": 1.04}, "shares_at_the_fermi_level_percent": {"U 5f": 57, "Ti 3d": 26, "S 3p": 8, "U 6d": 7, "the rest": 3}, "states_at_the_fermi_level_per_eV_per_atom_of_its_element": {"U 6d": 0.067, "U 5f": 0.52, "Ti 3d": 0.47, "S 3p": 0.028}}, "ground_state": {"method": "r²SCAN", "program": "our DFT code", "energy_above_hull_meV_per_atom": 50, "magnetic_order": "ferromagnetic"}, "notes_on_the_results": {"notes": ["Part of U 6d lies far down, among the s bands, which pull its lower mark down to −13.7 eV, and can pull its centre too, which comes out at −5.82 eV, so neither is given as a value.", "Part of Ti 3d lies far down, among the s bands, which pull its lower mark down to −7.8 eV, so that isn't given as a value.", "Within 1.5 eV of the Fermi level the density of states, per eV and atom and averaged over about 0.1 eV, is highest (1.73) at +1.30 eV. Unaveraged, it is under 0.002, as in a gap or a very light band, from about −1.18 to −0.83 eV.", "The remaining notes are on the crystal's structure and ground state.", "Spin–orbit coupling takes the ground state's density of states at the Fermi level from 0.23 to 0.37 per eV per atom."]}, "run_times": {"this_property": ["Our DFT code, r²SCAN single point with density of states (32 atoms, 100 k-points, 486-point k-mesh for the density of states, spin-polarised): 12 min on 32 vCPUs (AMD EPYC)."]}}